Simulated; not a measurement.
{"material": "amorphous Hf₅₀Al₂₈Si₂₂ oxide", "nominal_atomic_percent": {"Al": 9.79, "Hf": 17.48, "O": 65.03, "Si": 7.69}, "how_its_cells_were_made": "The learned potential PET-MAD-S 1.6 cooled 6 melts of about 102 atoms (starting temperature 4100 to 4400 K) at 90 to 97 K/ps, with its pressure corrected to DFT's, to 45% of their starting temperature, and then to 300 K in a few ps. VASP, in r²SCAN+rVV10 without spin, then relaxed each glass's atoms and volume at 0 K. Springs kept the hot anions from pairing. So fast a quench leaves more disorder than a real glass has, and the composition may really crystallise or unmix.", "cell": "Number 6 of 6. One cell's values scatter about the glass's.", "atoms_in_the_cell": {"Al": 10, "Hf": 18, "O": 67, "Si": 8}, "structure": {"method": "A learned potential's quench, last relaxed in r²SCAN+rVV10 by our DFT code.", "cubic_cell_side_angstrom": 10.983, "positions_angstrom": {"Al": [[7.05, 10.47, 2.78], [0.12, 1.72, 8.0], [5.13, 0.81, 4.83], [2.11, 5.85, 1.16], [9.66, 8.86, 10.66], [5.15, 8.11, 8.57], [10.14, 4.47, 1.38], [10.87, 1.94, 3.44], [8.82, 1.83, 1.76], [4.66, 0.18, 0.76]], "Hf": [[4.88, 0.42, 8.31], [1.21, 1.45, 0.34], [10.51, 9.92, 3.07], [5.99, 4.75, 8.41], [3.07, 3.16, 8.51], [6.78, 9.66, 10.42], [2.58, 0.31, 2.9], [6.9, 9.77, 6.21], [8.74, 7.47, 2.27], [10.51, 9.57, 7.07], [1.87, 1.49, 5.78], [5.11, 5.54, 2.57], [9.19, 0.9, 9.96], [9.59, 5.69, 9.84], [4.82, 6.89, 5.62], [1.72, 4.15, 3.48], [6.75, 6.36, 0.14], [0.36, 4.9, 6.49]], "O": [[1.35, 9.06, 7.72], [4.83, 10.49, 10.14], [8.91, 5.75, 0.97], [6.27, 10.53, 4.33], [9.69, 3.79, 5.91], [9.4, 2.22, 8.12], [9.95, 6.97, 3.72], [1.21, 2.91, 7.33], [6.03, 10.15, 1.35], [0.67, 2.89, 4.75], [5.94, 3.71, 2.43], [3.19, 1.31, 7.55], [2.62, 7.45, 1.51], [0.3, 0.98, 9.53], [5.49, 1.82, 0.62], [7.23, 1.33, 2.52], [6.97, 0.88, 9.42], [4.02, 4.92, 9.25], [0.93, 10.68, 1.82], [3.2, 7.43, 8.83], [10.74, 9.03, 5.01], [1.94, 5.19, 7.9], [1.85, 5.77, 10.46], [4.06, 9.4, 7.77], [10.4, 4.09, 10.7], [5.7, 7.88, 10.21], [5.03, 2.32, 9.12], [4.11, 7.13, 3.65], [0.67, 5.16, 1.99], [4.67, 1.17, 2.82], [10.35, 7.43, 9.88], [9.87, 4.82, 8.04], [7.38, 3.8, 7.37], [5.45, 6.62, 7.6], [5.72, 0.41, 6.54], [8.73, 10.14, 6.37], [10.18, 1.4, 0.66], [1.35, 2.35, 2.32], [9.69, 9.9, 9.02], [2.25, 2.72, 10.18], [9.61, 0.74, 3.09], [4.98, 5.78, 0.67], [7.6, 5.95, 9.3], [3.11, 3.36, 4.93], [6.33, 8.04, 5.47], [6.82, 6.67, 2.28], [6.5, 3.95, 10.2], [7.99, 8.08, 0.21], [10.24, 8.63, 1.42], [0.93, 0.49, 4.18], [3.38, 0.55, 4.9], [0.35, 0.46, 6.79], [3.0, 0.6, 0.88], [6.48, 9.39, 8.27], [10.89, 6.93, 6.34], [1.04, 5.61, 4.7], [8.55, 10.4, 0.16], [9.71, 3.2, 2.53], [7.96, 2.21, 0.16], [1.48, 7.94, 3.8], [8.37, 9.35, 3.02], [3.4, 9.54, 2.93], [3.07, 7.6, 6.2], [5.62, 2.47, 4.89], [4.6, 3.91, 6.99], [3.17, 4.85, 2.31], [5.18, 5.07, 4.77]], "Si": [[6.45, 2.3, 10.28], [2.72, 5.9, 9.16], [2.76, 8.43, 7.55], [4.67, 3.64, 5.4], [2.88, 8.01, 2.97], [8.95, 3.61, 7.31], [5.83, 2.16, 2.23], [0.22, 7.34, 4.74]]}}, "density": {"method": "The volume that VASP's r²SCAN+rVV10 gave after the learned potential's quench.", "known_error": "It was 4% from the measured density (root mean square) in 45 oxide glasses and dense films.", "g_per_cm3": 5.99}, "thermal_conductivity": {"method": "Calculated by the harmonic theory of Allen and Feldman, in r²SCAN+rVV10 without spin, by our plane-wave PAW DFT code. That relaxed the cell's atoms again at its volume, to 0.003 eV/Å, and found its force constants by perturbation theory, at 500 eV and Γ. They were interpolated to 4×4×4 wavevectors, with the long-ranged forces of the Born charges. A mode's diffusivity sums its couplings to the others by the heat flux, and we gave that sum's delta function a Gaussian's standard deviation of 1.3 meV, which is four spacings of the lower half of the modes. The modes have Bose–Einstein statistics, and the structure is frozen at every temperature. Anharmonicity, the long free paths of sound waves, any electrons' heat and a film's interfaces are left out.", "known_error": "It usually reads low, and it failed its check on films. For about 55 bulk oxide glasses at room temperature, it gave a median 0.8 of the measured value, and 0.65 to 1.1 for eight in ten. About a quarter of those were measured as diffusivities, which we multiplied by our own heat capacities. For 19 oxide and nitride films the median was 0.8 too, but that range was 0.5 to 1.6, and it predicted the changes between one laboratory's films no better than assuming none. In–Zn and In–Ga–Zn oxides read 0.45 to 0.75, and no oxide of Hf or Zr could be checked. Other temperatures are nearly unchecked, and the cold values can be much lower still, as Si₃N₄'s was at 100 K.", "cautions": ["Some of these results are doubtful; see the notes after them."], "at_300_k_w_per_m_k": 0.679, "along_x_y_and_z_at_300_k_w_per_m_k": [0.671, 0.681, 0.685], "by_temperature_w_per_m_k": {"100 K": 0.33, "150 K": 0.454, "200 K": 0.551, "250 K": 0.624, "300 K": 0.679, "400 K": 0.751, "500 K": 0.793, "600 K": 0.819}, "notes_on_the_results": {"cautions": ["In this cell, some interpolated modes away from Γ are imaginary, and are left out.", "In this cell, halving or doubling the Gaussian changes the value at 100 K by 10%."]}}, "dielectric_response": {"method": "Perturbation theory in r²SCAN+rVV10 by our DFT code, on a shifted 2×2×2 mesh, with the ions' part from the harmonic modes at Γ. One soft mode can dominate that part in a cell.", "known_error": "These weren't themselves checked against measurements. In 356 oxide cells both constants were a median 2% above those of a method in VASP, whose static constant erred by about 25% against measured oxides. That one was 1.6 to 1.8 times too high for five of nine films with much La or Zr, and only 0.4 to 0.6 of the four highest measured constants, those of Nb₂O₅, SrTa₂O₆, LaLuO₃ and a bismuth borate.", "electronic_dielectric_constant": 3.31, "static_dielectric_constant": 12.1, "mean_born_charges_e": {"Al": 2.84, "Hf": 4.65, "O": -2.09, "Si": 3.5}}, "run_times": ["r²SCAN+rVV10 relaxation, perturbation theory with a field and Allen–Feldman sums in our DFT code (103 atoms): 493 s on 16 vCPUs (AMD EPYC)."]}